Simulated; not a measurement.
{"formula": "CaMg2(PO4)2", "space_group": "P-3", "property": "effective masses", "method": {"name": "r²SCAN without spin–orbit coupling or phonons, as the bare bands' conductivity masses, averaged over each edge's carriers at 300 K", "program": "The DFT code and BoltzTraP2 26.3.1", "known_error": "We have no test on bands as narrow as its holes', whose masses depend strongly on the functional, and whose real carriers often hop as small polarons, while in our tests the electrons' masses of 12 semiconductors were 8% off HSE06's."}, "notes": ["A carrier's mass is the harmonic mean over directions.", "The distance to the next band is the least at one k-point, among the states within 0.1 eV of the edge.", "The remaining notes are on the crystal's structure and ground state.", "The gap in r²SCAN is typically 20 to 30% too narrow, by our tests."], "values": {"electron_mass_mₑ": 0.52, "electron_masses_by_direction_mₑ": {"in the ab plane": 0.5, "along c": 0.55}, "electron_density_of_states_mass_mₑ": 0.51, "effective_density_of_conduction_states_at_300_K_per_cm3": 9.2e+18, "conduction_bottom_at": "Γ", "distance_to_the_next_conduction_band_eV": 2.21, "hole_mass_mₑ": 8.1, "hole_masses_by_direction_mₑ": {"in the ab plane": 20, "along c": 3.7}, "hole_density_of_states_mass_mₑ": 15, "effective_density_of_valence_states_at_300_K_per_cm3": 1.5e+21, "valence_top_at": "Γ", "distance_to_the_next_valence_band_eV": 0.0}, "structure": {"cell": {"a": 5.152, "c": 7.576}, "sites": [["Ca", "1a", 0, 0, 0], ["Mg", "2d", "1/3", "2/3", 0.2958], ["P", "2d", "1/3", "2/3", 0.7439], ["O", "2d", "1/3", "2/3", 0.5448], ["O", "6g", 0.0411, 0.3946, 0.8137]], "relaxed_in": "r²SCAN", "starting_structure": "a calculated one, made by putting other elements into a structure from the Materials Project or the Crystallography Open Database and relaxing it with the learned potential PET-OMat"}, "ground_state": {"method": "r²SCAN", "program": "dft", "energy_above_hull_meV_per_atom": 26, "magnetic_order": "none"}, "notes_on_the_results": {"notes": ["Two bands meet at the valence top."]}, "run_times": {"this_property": ["r²SCAN single point with band energies (13 atoms, 75 k-points, bands at 68 k-points): 17 s on 4 vCPUs (AMD EPYC).", "r²SCAN single point with band energies, 4 runs (13 atoms, 75 k-points): from 7 s (bands at 103 k-points) to 14 s (bands at 320 k-points) on 16 vCPUs (AMD EPYC), summing to 37 s.", "BoltzTraP2, band interpolation and Boltzmann transport (13 atoms, 5 bands, 418 irreducible k-points): 10 s on 4 vCPUs (AMD EPYC).", "Together these used 12 vCPU-minutes."]}}